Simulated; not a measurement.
{"formula": "NaYS2", "space_group": "R-3m", "property": "electronic permittivity and Born charges", "method": {"name": "HSE06 perturbation theory, with the ions held, on the structure from r²SCAN", "program": "dft", "known_error": "In our tests of HSE06 on 19 crystals without moments, the electronic permittivity was typically 2% from the measured one, and at worst 35% too low."}, "notes": ["The indices and the reflectance, at normal incidence, hold well below the gap and above the vibrations, and the polarisability is by Clausius and Mossotti's relation. A single permittivity is a mean over directions, and the single index and the reflectance follow from the mean electronic permittivity. The principal indices are listed lowest first, and the birefringence is their spread.", "Tensors have x along a and y in the plane of a and b, and a Born tensor is that of the atom at its site's listed position, with a row for each direction of the field.", "The structure's stability wasn't tested in HSE06.", "The remaining notes are on the crystal's structure and ground state.", "The gap in r²SCAN is typically 20 to 30% too narrow, by our tests."], "caution": "The crystal's structure or ground state is in some doubt; see the notes after the results.", "values": {"electronic_permittivity": 4.59, "refractive_index": 2.14, "principal_refractive_indices": [1.987, 2.217, 2.217], "birefringence": 0.23, "reflectance_below_the_gap": 0.132, "electronic_polarisability_Å3_per_formula_unit": 11.8, "electronic_permittivity_tensor": [[4.91, 0, 0], [0, 4.91, 0], [0, 0, 3.95]], "born_charges_e": [{"site": "Na", "mean": 1.26, "tensor": [[1.08, 0, 0], [0, 1.08, 0], [0, 0, 1.61]]}, {"site": "Y", "mean": 3.39, "tensor": [[4.07, 0, 0], [0, 4.07, 0], [0, 0, 2.03]]}, {"site": "S", "mean": -2.32, "tensor": [[-2.58, 0, 0], [0, -2.58, 0], [0, 0, -1.82]]}]}, "structure": {"cell": {"a": 3.976, "c": 19.862}, "sites": [["Na", "3a", 0, 0, 0], ["Y", "3b", 0, 0, 0.5], ["S", "6c", 0, 0, 0.2428]], "relaxed_in": "r²SCAN", "starting_structure": "a measured one from the Crystallography Open Database"}, "ground_state": {"method": "r²SCAN", "program": "dft", "energy_above_hull_meV_per_atom": 0, "magnetic_order": "none"}, "notes_on_the_results": {"notes": ["The remaining notes are on the crystal's structure and ground state.", "Learned potentials relaxed some other structures of this formula and put them higher, and DFT didn't calculate them, so one may still be lower."]}, "run_times": {"this_property": ["HSE06 single point (4 atoms, 32 k-points): 5 s on 16 vCPUs (AMD EPYC).", "HSE06 DFPT permittivity and Born charges with their ground state (4 atoms, 32 k-points, 256-point k-mesh for the field's response in a reduced basis, 400-point k-mesh for the sum of the electric susceptibility, 3×3×3 k-mesh for the exact exchange in that response): 2.8 min on 16 vCPUs (AMD EPYC).", "Together these used 45 vCPU-minutes."]}}